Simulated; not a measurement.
{"formula": "BaFe2Al3", "space_group": "Cmcm", "property": "electric field gradients and quadrupole couplings", "method": {"name": "r²SCAN", "program": "dft", "known_error": "In our tests on 74 crystals, none a known magnet or with a U, 83 quadrupole couplings lay typically 10% from the measured ones, but small ones can be far off, and in four salts with nearly degenerate d orbitals Fe's Mössbauer splittings were mostly 1.6 to 3 times too large."}, "notes": ["The gradients are for atoms at rest. Vzz is the tensor's principal value of largest size. A coupling is the size of eQVzz/h, for the isotope's tabulated quadrupole moment Q (Stone, IAEA, INDC(NDS)-0833, 2021). A site's number counts its element's sites in the structure's order.", "The gradients are those of the magnetic state, whose order, uneven filling of the orbitals or slight distortion can give a site a gradient or an asymmetry that the structure's symmetry forbids. Where it makes a site's atoms differ, the largest is given. An NQR line leaves out the hyperfine field of that order, which would split it.", "The remaining notes are on the crystal's structure and ground state.", "r²SCAN puts the magnetic metals Cr, Fe and Co too low in energy beside many of their compounds, so one that has been made can seem unstable, most of all where that element is among its competing phases.", "r²SCAN can give a metal moments that are too large, or that the real one lacks, and can choose the wrong order."], "caution": "Some of these results are doubtful; see the notes after them.", "structure": {"cell": {"a": 10.969, "b": 8.341, "c": 5.117}, "sites": [["Ba", "4c", 0, 0.1502, 0.25], ["Fe", "8e", 0.3022, 0, 0], ["Al", "4c", 0, 0.559, 0.25], ["Al", "8g", 0.2082, 0.7659, 0.25]], "relaxed_in": "r²SCAN", "starting_structure": "a calculated one from the Alexandria database"}, "values": {"sites": {"Ba": {"Vzz_1e21_V_per_m2": -15.6, "asymmetry": 0.38, "isotope": "137Ba", "quadrupole_coupling_size_MHz": 89.0, "highest_NQR_line_MHz": 45.6}, "Fe": {"Vzz_1e21_V_per_m2": -8.66, "asymmetry": 0.39}, "Al1": {"Vzz_1e21_V_per_m2": -2.9, "asymmetry": 0.75, "Vzz_axis": "along a", "isotope": "27Al", "quadrupole_coupling_size_MHz": 10.3, "highest_NQR_line_MHz": 2.83}, "Al2": {"Vzz_1e21_V_per_m2": -3.16, "asymmetry": 0.91, "Vzz_axis": "at 33° to its shortest bond (to Fe)", "isotope": "27Al", "quadrupole_coupling_size_MHz": 11.2, "highest_NQR_line_MHz": 3.01}}}, "ground_state": {"method": "r²SCAN", "program": "dft", "energy_above_hull_meV_per_atom": 71, "magnetic_order": "antiferromagnetic"}, "notes_on_the_results": {"notes": ["By Löwdin's projections, Al1's p orbital along the axis of Vzz holds 0.92 electrons, and the two across it 0.73 each on average; Al2's p orbital along the axis of Vzz holds 0.96 electrons, and the two across it 0.73 each on average. These counts move charge from anions to cations, so they compare only between sites with like neighbours, and to about 0.03 electron. In our tests such counts followed large changes of a gradient, but not always those of about 10%.", "At Ba and Fe, a coarser mesh of k-points may change the gradient by up to a quarter, or by 0.04 × 10²¹ V/m² where it is small.", "Where the asymmetry is near 1, Vzz's sign and axis say little."]}, "run_times": {"this_property": ["r²SCAN single point with electric field gradients, 2 runs (12 atoms, spin-polarised): 72 s (360 k-points) and 3.2 min (768 k-points) on 16 vCPUs (Intel Xeon).", "r²SCAN single point (12 atoms, 360 k-points, spin-polarised): 1.8 min on 16 vCPUs (Intel Xeon).", "Together these used 98 vCPU-minutes."]}}